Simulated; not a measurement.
{"formula": "Ag2CdBr2Cl2", "space_group": "Pmn2_1", "property": "Bader charges", "method": {"name": "r²SCAN+rVV10, with Bader's analysis of the density", "program": "our DFT code", "known_error": "In our tests on over 100 crystals, our DFT code's and VASP's mean charges of an element differed by 0.01 e in the median, and by about 0.3 e at most, in perchlorates, where our DFT code's match a calculation with all the electrons."}, "notes": ["Sites are numbered by element in the order of the structure's list, and are given only where an element's atoms differ by 0.05 e or more.", "A Bader charge is not an oxidation state: in a salt it's usually smaller, and in an alloy it also counts how the atoms share the space.", "Our own script averages the atoms' charges, and gives any maximum of the density on a bond between two like atoms of a non-metal or metalloid to those atoms.", "The remaining notes are on the crystal's structure and ground state.", "r²SCAN+rVV10 puts Cu's and Ag's filled d levels too high, so such a compound's gap is typically 1 to 2 eV too narrow, and can close."], "caution": "The crystal's structure or ground state is in some doubt; see the notes after the results.", "structure": {"cell": {"a": 7.669, "b": 7.401, "c": 6.831}, "sites": [["Ag", "4b", 0.1987, 0.1833, 0], ["Cd", "2a", 0, 0.6847, 0.0256], ["Br", "2a", 0, 0.3846, 0.2287], ["Br", "2a", 0, 0.6522, 0.6505], ["Cl", "4b", 0.2625, 0.8573, 0.1349]], "relaxed_in": "r²SCAN+rVV10", "starting_structure": "a calculated one, made by putting other elements into a structure from the Materials Project or the Crystallography Open Database and relaxing it with the learned potential PET-OMat"}, "values": {"mean_charges_e": {"Ag": 0.52, "Cd": 1.09, "Br": -0.48, "Cl": -0.58}, "charges_of_unlike_sites_e": {"Br1": -0.45, "Br2": -0.52}, "mean_basin_volumes_Å3": {"Ag": 22.7, "Cd": 19.9, "Br": 34.3, "Cl": 29.7}}, "ground_state": {"method": "r²SCAN+rVV10", "program": "our DFT code", "energy_above_hull_meV_per_atom": 100, "magnetic_order": "none"}, "notes_on_the_results": {"notes": ["The remaining notes are on the crystal's structure and ground state.", "The crystal's relaxation moved far from the starting structure."]}, "run_times": {"this_property": ["Our DFT code, r²SCAN+rVV10 single point with Bader charges (14 atoms, 96 k-points): 84 s on 4 vCPUs (Intel Xeon)."]}}